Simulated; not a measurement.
{"formula": "K3AgPb2O6", "space_group": "C2/m", "property": "relaxed structure and formation energy", "method": {"name": "r²SCAN", "program": "dft", "known_error": "On oxides and halides in our tests, it missed measured formation enthalpies by 0.07 eV per atom and volumes by 1% on average. Its competing phases and elements may have used any of our builds. Put on one zero, their energies agreed within 0.13 meV per atom in nine of ten, but about one magnetic run in fifty ended in another state."}, "notes": ["A learned potential took the relaxation's first steps, and DFT finished it. No distortion of lower symmetry was looked for, except any that an order of spins or orbitals brings, so the crystal may be unstable against one.", "The values with spin–orbit coupling rest on a further run, with no atom moved. All the others leave it out. In our tests on four compounds of Pb, formation energies lay 0.12 eV per atom below measured enthalpies on average without the coupling, and 0.03 below with it.", "The hull is built from a list of measured and predicted phases of these elements, in the same method. Most of those were relaxed by a learned potential and then loosely by DFT, which in a few left the potential's cell as it was.", "In our tests the cohesive energies of 22 transition metals missed by 0.4 eV per atom on average, and a compound carries its elements' errors in proportion.", "Without spin–orbit coupling, which lowers free atoms of Tl, Pb, Bi and Po, the cohesive energy is too high.", "A label such as K1 counts that element's sites, in the structure's order.", "The formation energy is relative to bcc K, fcc Ag, fcc Pb and O₂ molecules.", "Our list of phases has no other structure of this formula, so none was compared.", "r²SCAN puts Cu's and Ag's filled d levels too high, so such a compound's gap is typically 0.8 to 1.5 eV too narrow, and can close."], "caution": "Some of these results are doubtful; see the notes after them.", "structure": {"cell": {"a": 5.932, "b": 10.313, "c": 6.424, "beta": 107.54}, "sites": [["K", "2a", 0, 0, 0], ["K", "4g", 0, 0.3476, 0], ["Ag", "2d", 0, 0.5, 0.5], ["Pb", "4h", 0, 0.1676, 0.5], ["O", "4i", 0.1972, 0, 0.691], ["O", "8j", 0.2453, 0.1871, 0.3]], "relaxed_in": "r²SCAN", "before_relaxation": {"source": "a guess, made by putting other elements into another crystal's structure, and relaxing or resizing it with learned potentials", "space_group": "C2/m", "cell": {"a": 5.937, "b": 10.341, "c": 6.433, "beta": 107.5}, "sites": [["K", "2a", 0, 0, 0], ["K", "4g", 0, 0.3469, 0], ["Ag", "2d", 0, 0.5, 0.5], ["Pb", "4h", 0, 0.1679, 0.5], ["O", "4i", 0.2, 0, 0.6895], ["O", "8j", 0.2452, 0.1864, 0.3001]]}}, "values": {"formation_energy_eV_per_atom": -1.201, "energy_above_hull_meV_per_atom": 5, "cohesive_energy_eV_per_atom": 3.54, "band_gap_eV": 0.3, "gap_is_direct": false, "least_direct_gap_eV": 0.42, "density_g_per_cm3": 6.52, "volume_Å3_per_atom": 15.61, "magnetic_order": "none", "formation_energy_with_spin_orbit_eV_per_atom": -1.16, "band_gap_with_spin_orbit_eV": 0.29, "least_direct_gap_with_spin_orbit_eV": 0.41, "dimensions_of_bonding": 3, "is_polar": false, "nearest_neighbours_Å": {"Pb–O": 2.22, "Ag–O": 2.46, "K–O": 2.59}, "neighbours": {"K1": "6 O (2 at 2.59 and 4 at 2.80 Å) [KO₆ octahedron, angles 75 to 105°]", "K2": "6 O (2 at 2.62, 2 at 2.74 and 2 at 2.81 Å) [KO₆ octahedron, angles 73 to 110°]", "Ag": "6 O (2 at 2.46 and 4 at 2.55 Å) [AgO₆ octahedron, angles 81 to 99°]", "Pb": "6 O (2 at 2.22 and 4 at 2.24 Å) [PbO₆ octahedron, angles 79 to 96°]", "O1": "2 Pb at 2.24 Å (101° apart), 1 Ag at 2.46 Å and 3 K (1 at 2.59 and 2 at 2.74 Å)", "O2": "2 Pb at 2.22 and 2.24 Å (100° apart), 1 Ag at 2.55 Å and 3 K (1 at 2.62, 1 at 2.80 and 1 at 2.81 Å)"}, "shortest_distances_of_other_pairs_Å": {"K–K": 3.14, "Pb–Pb": 3.42, "Ag–Pb": 3.43, "K–Ag": 3.58, "K–Pb": 3.65}, "lowest_mixture_of_other_formulas": [{"formula": "K2PbO3", "space_group": "P6_3/mcm", "share_of_atoms": 0.571, "formation_energy_eV_per_atom": -1.402, "structure_is_from": "the Materials Project"}, {"formula": "K2Pb3O7", "space_group": "Pnma", "share_of_atoms": 0.286, "formation_energy_eV_per_atom": -1.245, "structure_is_by_analogy": true}, {"formula": "Ag3O", "space_group": "P-31m", "share_of_atoms": 0.095, "formation_energy_eV_per_atom": -0.128, "structure_is_from": "the Materials Project"}, {"formula": "KAgO2", "space_group": "Pmmm", "share_of_atoms": 0.048, "formation_energy_eV_per_atom": -0.784, "structure_is_from": "the Materials Project"}], "energy_above_that_mixture_meV_per_atom": 5}, "notes_on_the_results": {"notes": ["With a gap as narrow as this crystal's, r²SCAN can put the wrong valley lowest, as it does in Ge.", "Through its 6 O, Ag shares edges with 6 Pb. Through its 6 O, Pb shares edges with 3 Ag and 3 Pb. That count leaves out K.", "The relaxed crystal is itself among the listed phases, one built by analogy with a form of K₃LiPb₂O₆.", "No moments survive from a start with parallel spins.", "The band gap is indirect, from the zone-boundary point k = (0, 0, 0.5) to Γ. The least direct gap lies at Γ. Here k is in the reciprocal axes of the conventional cell.", "Spin–orbit coupling changes the gap by at most a third, and on average narrows the direct gaps by under a third of the least one, so the bands are taken not to be inverted by it."]}, "run_times": {"relaxation_and_ground_state": ["The learned potential PET-MAD, first guess at the structure, which DFT may not use (12 atoms): 12 s on 4 vCPUs (AMD EPYC).", "r²SCAN single point, 6 runs (12 atoms): from 5 s (80 k-points, light settings) to 27 s (240 k-points) on 4 vCPUs, summing to 99 s.", "r²SCAN relaxation (12 atoms, 100 k-points, 6 steps): 7 s on 16 vCPUs (AMD EPYC).", "r²SCAN single point with band energies (12 atoms, 120 k-points, bands at 216 k-points): 7 s on 16 vCPUs (AMD EPYC).", "r²SCAN single point with band energies (12 atoms, 120 k-points, bands at 10 k-points): 21 s on 4 vCPUs (Intel Xeon).", "r²SCAN+SOC single point with band energies, 2 runs (12 atoms, 80 k-points): 8 s (with a search for the band edges over many further k-points) and 16 s (bands at 12 k-points) on 16 vCPUs.", "Together these used 19 vCPU-minutes."]}}